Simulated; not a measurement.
{"defect": "interstitial C", "place": "1.4 Å into the amorphous InGaZnO₄ from interface 2, amorphous InGaZnO₄ over amorphous Al₂O₃", "stack": "amorphous Al₂O₃ on amorphous InGaZnO₄", "series": ["interstitial C in a stack of amorphous Al₂O₃ on amorphous InGaZnO₄, by its depth at interface 2, amorphous InGaZnO₄ over amorphous Al₂O₃"], "model": "The clean cell has 270 atoms and is 11.0 × 11.0 Å in the plane. It repeats 14 Å of amorphous InGaZnO₄ and 11 Å of amorphous Al₂O₃, with no vacuum. The periodic stack has 14 Å of amorphous InGaZnO₄ and 11 Å of amorphous Al₂O₃, with two abrupt interfaces and no hydrogen. Both glasses were melted and quenched together, with walls to keep their cations from mixing, on the learned potential NEP89, and then annealed on the learned potential PET-MAD, while a restraint kept the layers from polarising along the normal. This one was chosen from 8 that r²SCAN relaxed, by their energies, gaps, built-in fields and odd coordinations. r²SCAN aged it by keeping whichever of 630 local disturbances lowered it, and relaxed its atoms and its period at a fixed area. The disorder of so small a cell leaves a built-in field of about 0.4 V/nm in the amorphous InGaZnO₄, in r²SCAN. It is one model of many possible local structures.", "method": "Plane-wave PAW DFT in our DFT code, with waves that fade out about a cutoff of 510 eV and end at 561, the one k-point (¼, ¼, ¼) and 0.01 eV of Gaussian smearing. The meta-GGA r²SCAN and the screened hybrid HSE06 each relaxed all the atoms, at a fixed lattice. The learned potential PET-MAD, which knows no charge, relaxed 80 starts near this site and proposed 32 forms. Rough neutral single points, and then the relaxed states' orbitals, suggested which charges could be stable with the Fermi level between about -0.1 and 4.2 eV on HSE06's scale below. No charge past ±4 was tried, nor past ±2 in a cell that differs from the clean one only by an O atom or an added H. r²SCAN relaxed the likeliest forms, and some that were built by rule, with the charge +2, +1, 0, −1, −2, −3 or −4. In each charge that it held, it also relaxed any new form among the lowest two that another learned potential found from those forms and 32 or more distortions. That search had two rounds, whose starts and forms are counted together, repeats included. The second had more and other distortions, and handed up to twice as many forms to r²SCAN. HSE06 relaxed the lowest of them and further starts, with the charge +2, +1, 0, −1 or −2. Each charge's lowest state was then solved again, in every functional, with a free spin and a search for lower electronic states. A charge counts only if it stays at the defect. Its periodic images are removed by this study's own solution of Komsa and Pasquarello's model, with a Gaussian charge and a fitted dipole between layers of calculated permittivity, lined up at the far atoms. As a check, HSE06 relaxed each state again in a cell of twice the area, without that search. A layer's band edges are calculated apart, in the same functional on a k-mesh, and lined up by the potential at its inner atoms. They are the bulk material's, and lack a thin layer's confinement, though a monolayer's are those of the lone sheet. A crystal's have r²SCAN's shift from spin–orbit coupling, which nothing else has, and a glass's lie in the tails of its bands. No energy has vibrations or temperature.", "known_errors": "Against 10 measured levels of dangling bonds at Si and SiC under SiO₂, HSE06 was 0.58 eV off on average (28% of the gap). That failed our check, as it did no better between like cases than predicting no change. On Si its +1/0 levels were on average 0.31 eV too low (28%), and its 0/−1 levels 0.13 eV too high (12%). On SiC those of a C adatom over a second-layer C, which may not be the measured centre, were 2.01 eV too high (62%). Against 46 measured levels of main-group defects in bulk crystals, placed in the middle of such stacks' channels, HSE06 gave a value for 43, and was 0.13 eV off on average (7% of the gap). That missed our marks, but beat predicting no change between like cases. Against 24 measured levels of transition metals placed likewise, HSE06 was 0.18 eV off on average (13% of the gap). That passed our check. Against 9 measured levels in insulators, which are less surely assigned, HSE06 gave a value for 7, and was 0.54 eV off on average (8% of the insulator's calculated gap), mostly too low. That missed our marks, but beat predicting no change between like cases. Against 36 measured valence offsets at insulators, HSE06 was 0.73 eV off on average (36% of their size), mostly too low. That missed our marks, but beat predicting no change between like cases. HSE06's isotropic hyperfine couplings were a median of 22% from 9 measured ones. That missed our marks, but beat predicting no change between like cases. This stack's HSE06 barrier for holes from amorphous InGaZnO₄ into amorphous Al₂O₃, as a mean over its interfaces, is 1.21 eV (127%) under one laboratory's measurement, and has the opposite sign, so which side's band edge is the higher is probably wrong here. A 4×4 k-mesh moved r²SCAN's formation energies of seven defects by up to 0.03 eV (about 1%) in a stack on Si that is 12 Å wide, and a Si vacancy's by 0.18 eV (about 5%) in one of 11 Å. The search for forms had one round unless the method says two, and it can miss a lower one, above all in a glass. After one round, a harder search put some charge over 0.1 eV lower in r²SCAN in 18 of 70 random defects, by 0.55 eV on average (19% of those formation energies) and up to 1.3. After two, a third round did so in 8 of 50 others, by 0.47 eV on average (23% of those formation energies) and up to 1.0. A state with fewer than two unpaired electrons had our DFT code's light search for lower electronic states, and its standard one lowered none of 180 such states. In 139 defects, VASP's r²SCAN levels on the same structures differed by 0.02 eV on average (0.8% of the first layer's HSE06 gap).", "notes": ["In HSE06 these atoms have left their sites in the clean stack, by up to 1.9 Å: in charge +2, O93; in charge +1 and 0, O121; in charge −1, O135; in charge −2, In28. The energies and levels of such a charge include that rearrangement.", "In HSE06's charge −2 the atoms that have moved or rebonded reach nearly or right across the cell, so that form may need its own periodic images. ", "A level within about 1 eV of an edge of amorphous InGaZnO₄ may be that of a carrier which the glass traps by itself, beside the defect.", "In HSE06 the valence band of amorphous Al₂O₃ reaches into the gap of amorphous InGaZnO₄, to 0.12 eV, so a level or a Fermi level under that lies in that band.", "At a level outside the gap of amorphous InGaZnO₄, one of the two charges would in time give its carrier to those bands. It stays at the defect here, since this thin cell's gap is wider or its own atoms hold it.", "In the cell of twice the area, the stack rearranged far from the defect in charge +2, so that gives no check."], "conventions": "Edges, levels and orbitals count from each functional's own valence edge of amorphous InGaZnO₄, where that layer comes nearest to the defect. A formation energy has the Fermi level there, and exchanges atoms with graphite. A solid element has its r²SCAN structure, a dense k-mesh, and no spin unless it's Cr, Mn, Fe, Co or Ni. Atoms keep their numbers in the clean stack. The near atoms' places count from the defect's centre, with z across the layers. Each is at its periodic image nearest that, so a bond may cross the cell's edge. An IAO charge is an atom's charge in our DFT code's intrinsic atomic orbitals. A distortion includes any shift of whole layers against each other, which so small a cell can exaggerate.", "band_edges_eV": {"HSE06": {"amorphous InGaZnO₄": {"valence": 0.0, "conduction": 2.62}, "amorphous Al₂O₃": {"valence": 0.12, "conduction": 5.55}}, "HISS": {"amorphous InGaZnO₄": {"valence": 0.0, "conduction": 3.55}, "amorphous Al₂O₃": {"valence": 0.05, "conduction": 6.56}}, "TASK": {"amorphous InGaZnO₄": {"valence": 0.0, "conduction": 2.47}, "amorphous Al₂O₃": {"valence": 0.01, "conduction": 6.13}}, "r²SCAN": {"amorphous InGaZnO₄": {"valence": 0.0, "conduction": 1.51}, "amorphous Al₂O₃": {"valence": 0.09}}}, "lowest held charges as the Fermi level rises through the gap of amorphous InGaZnO₄": {"HSE06": ["+2"], "HISS": ["+2"], "r²SCAN": ["+2"]}, "charge_transition_levels": [{"charges": "+2/+1", "against amorphous InGaZnO₄": {"over the conduction edge": ["HSE06", "HISS", "TASK", "r²SCAN"]}, "in_HSE06": {"both_charges_can_be_the_lowest": false, "note": "The two charges differ in their bonds, so the distortion and any relaxation energy include that rebonding, which may have a barrier.", "from the edges of amorphous Al₂O₃, eV": {"over_valence": 3.54, "under_conduction": 1.9}, "at the fixed atoms of charge +1": {"relaxation_energy_eV": 1.92}}}, {"charges": "+2/0", "eV": {"HSE06": 3.22, "HISS": 3.95, "TASK": 2.55, "r²SCAN": 2.27}, "against amorphous InGaZnO₄": {"over the conduction edge": ["HSE06", "HISS", "TASK", "r²SCAN"]}, "in_HSE06": {"both_charges_can_be_the_lowest": true, "note": "The two charges differ in their bonds, so the distortion and any relaxation energy include that rebonding, which may have a barrier.", "from the edges of amorphous InGaZnO₄, eV": {"over_valence": 3.22, "under_conduction": -0.6}, "from the edges of amorphous Al₂O₃, eV": {"over_valence": 3.1, "under_conduction": 2.33}}}, {"charges": "+1/0", "against amorphous InGaZnO₄": {"over the conduction edge": ["HSE06", "r²SCAN"], "in the gap": ["HISS", "TASK"]}, "in_HSE06": {"both_charges_can_be_the_lowest": false, "mass_weighted_distortion_angstrom_root_u": 4.4, "note": "The two charges differ in their bonds, so the distortion and any relaxation energy include that rebonding, which may have a barrier.", "from the edges of amorphous InGaZnO₄, eV": {"under_conduction": -0.16}, "from the edges of amorphous Al₂O₃, eV": {"over_valence": 2.67, "under_conduction": 2.77}, "at the fixed atoms of charge 0": {"vertical_level_eV": 1.96}, "eV in a cell of twice the area": 2.89}}, {"charges": "0/−1", "eV": {"HSE06": 4.51, "HISS": 5.16, "TASK": 2.67, "r²SCAN": 3.33}, "against amorphous InGaZnO₄": {"over the conduction edge": ["HSE06", "HISS", "TASK", "r²SCAN"]}, "in_HSE06": {"both_charges_can_be_the_lowest": false, "mass_weighted_distortion_angstrom_root_u": 25.9, "note": "The two charges differ in their bonds, so the distortion and any relaxation energy include that rebonding, which may have a barrier.", "from the edges of amorphous InGaZnO₄, eV": {"over_valence": 4.51, "under_conduction": -1.88}, "from the edges of amorphous Al₂O₃, eV": {"over_valence": 4.39, "under_conduction": 1.05}, "at the fixed atoms of charge −1": {"vertical_level_eV": 2.01, "relaxation_energy_eV": 2.5}, "eV in a cell of twice the area": 4.51}}, {"charges": "0/−2", "eV": {"HSE06": 3.97, "HISS": 4.47, "TASK": 2.83, "r²SCAN": 3.01}, "against amorphous InGaZnO₄": {"over the conduction edge": ["HSE06", "HISS", "TASK", "r²SCAN"]}, "in_HSE06": {"both_charges_can_be_the_lowest": true, "note": "The two charges differ in their bonds, so the distortion and any relaxation energy include that rebonding, which may have a barrier.", "from the edges of amorphous InGaZnO₄, eV": {"over_valence": 3.97, "under_conduction": -1.34}, "from the edges of amorphous Al₂O₃, eV": {"over_valence": 3.85, "under_conduction": 1.59}}}, {"charges": "−1/−2", "eV": {"HISS": 3.77, "TASK": 3.0, "r²SCAN": 2.68}, "against amorphous InGaZnO₄": {"over the conduction edge": ["HSE06", "HISS", "TASK", "r²SCAN"]}, "in_HSE06": {"both_charges_can_be_the_lowest": false, "note": "The two charges differ in their bonds, so the distortion and any relaxation energy include that rebonding, which may have a barrier.", "from the edges of amorphous InGaZnO₄, eV": {"under_conduction": -0.81}, "from the edges of amorphous Al₂O₃, eV": {"over_valence": 3.31, "under_conduction": 2.12}, "at the fixed atoms of charge −2": {"vertical_level_eV": 1.23, "relaxation_energy_eV": 2.2}}}], "U = E(q+1) + E(q−1) − 2E(q), in eV, by q": {"−1": {"HSE06": -1.08, "HISS": -1.38, "TASK": 0.33, "r²SCAN": -0.64}}, "charge_states": [{"charge": "+2", "formation_energy_eV": {"HSE06": -3.36, "HISS": -4.75}, "in_HSE06": {"net_spin_moment_mu_B": 0, "atoms": [{"atom": "C271", "bonds_angstrom": {"O93": 1.242, "O121": 1.299, "Ga5": 1.987}, "bond_angles_degrees": [116.3, 120.3, 123.3], "iao_charge": 0.33}, {"atom": "Ga5", "bonds_angstrom": {"O257": 1.84, "O89": 1.937, "C271": 1.987, "O135": 2.03, "O96": 2.072}, "iao_charge": 0.97, "iao_charge_in_the_clean_stack": 1.09}, {"atom": "O121", "bonds_angstrom": {"C271": 1.299, "Zn58": 1.936, "In34": 2.319}, "bond_angles_degrees": [92.6, 113.3, 134.7], "iao_charge": -0.66, "iao_charge_in_the_clean_stack": -1.01}, {"atom": "Ga9", "bonds_angstrom": {"O128": 1.798, "O97": 1.85, "O92": 1.869, "O89": 1.927}, "bond_angles_degrees": [94.7, 95.2, 101.7, 111.2, 119.3, 128.6], "iao_charge": 1.14, "iao_charge_in_the_clean_stack": 1.07}, {"atom": "O93", "bonds_angstrom": {"C271": 1.242, "Zn48": 2.045}, "bond_angles_degrees": [105.5], "iao_charge": -0.56, "iao_charge_in_the_clean_stack": -0.95}, {"atom": "Ga17", "bonds_angstrom": {"O64": 1.786, "O243": 1.84, "O95": 1.846, "O238": 2.004}, "bond_angles_degrees": [90.9, 96.7, 110.9, 114.4, 116.2, 122.6], "iao_charge": 1.06, "iao_charge_in_the_clean_stack": 1.06}, {"atom": "O131", "bonds_angstrom": {"Ga19": 1.824, "Zn45": 1.832, "In22": 2.176}, "bond_angles_degrees": [103.1, 117.9, 138.4], "iao_charge": -0.98, "iao_charge_in_the_clean_stack": -0.95}, {"atom": "In26", "bonds_angstrom": {"O80": 2.045, "O198": 2.079, "O69": 2.087, "O76": 2.21, "O214": 2.358}, "iao_charge": 1.25, "iao_charge_in_the_clean_stack": 1.21}], "new_bonds_angstrom": {"Ga5–C271": 1.99, "In33–O242": 2.35, "Zn48–O67": 1.96, "O82–Al176": 2.08, "O93–C271": 1.24, "O121–C271": 1.3, "O139–Al141": 2.05, "Al187–O249": 1.84}, "broken_bonds_angstrom": {"Ga5–O121": 2.87, "Ga9–O93": 3.56, "Ga17–O131": 3.03, "In26–O93": 3.67, "In30–O242": 3.0, "Zn45–O100": 2.84, "Zn46–O92": 2.76, "Zn48–O121": 2.56, "O82–Al149": 2.69, "O97–Al187": 2.73, "Al151–O233": 2.44, "Al165–O222": 2.85}, "largest_move_of_a_host_atom_angstrom": {"within 5 Å": 1.97, "beyond": 0.75}, "near_atoms_angstrom": {"O93": [0.32, 0.66, 0.46], "C271": [-0.67, -0.05, 0.68], "Ga5": [-1.87, -0.73, -0.76], "O121": [-0.95, 1.93], "O128": [1.7, -1.93, -0.07], "O135": [-1.9, 1.2, -1.42], "Zn48": [1.46, 0.55, 2.16], "O89": [-1.28, -2.26], "Ga9": [0.8, -2.19, -1.61], "Al181": [-0.68, 2.27, -2.03], "O96": [-1.54, -2.74, -0.4], "O194": [0.38, 1.18, -2.97], "Zn45": [1.36, -2.47, 1.8], "O76": [2.65, 1.76, 1.18], "O257": [-3.64, -0.51], "Al160": [-0.73, -0.08, -3.63], "In34": [-1.26, 1.63, 3.18], "O214": [2.97, 1.84, -1.65], "Zn58": [-2.37, -1.23, 2.85], "In26": [3.95, 0.44, -0.02], "Ga19": [-1.42, -3.74, 1.1], "O97": [1.93, -2.07, -3.07], "O131": [0.18, -3.86, 1.98], "O92": [0.19, -3.9, -2.03], "O198": [4.41, -1.34, 0.96], "O243": [-1.09, -1.76, 4.25], "O238": [-2.58, -3.2, 2.46], "O69": [4.66, -0.61, -1.67], "O80": [5.23, 2.02], "Ga17": [-1.76, -3.47, 4.27], "In22": [0.16, 5.1, 2.74], "O64": [-0.72, -4.91, 4.45], "O95": [-3.34, -3.56, 5.21]}}, "higher_forms_without_the_electronic_search": {"r²SCAN": [{"eV_higher": 0.21, "net_spin_moment_mu_B": 0, "new_bonds_angstrom": {"Ga5–O73": 2.18, "Ga5–O118": 2.02, "Ga5–C271": 2.04, "In37–O218": 2.4, "In39–O117": 2.22, "O121–C271": 1.31, "O135–C271": 1.27}, "broken_bonds_angstrom": {"Ga5–O121": 2.91, "Ga5–O135": 2.94, "In22–O65": 3.17, "In32–O135": 3.29, "In37–O100": 2.88, "In39–O72": 3.21}}, {"eV_higher": 0.33, "net_spin_moment_mu_B": 0, "new_bonds_angstrom": {"Ga5–O73": 2.09, "Ga5–O118": 2.02, "Ga5–C271": 2.04, "Ga9–O96": 1.97, "In26–O87": 2.46, "In37–O218": 2.4, "In39–O117": 2.22, "O93–C271": 1.41, "O135–C271": 1.42, "Al170–O222": 2.09}, "broken_bonds_angstrom": {"Ga5–O121": 3.01, "Ga5–O135": 2.73, "Ga9–O97": 2.8, "In22–O65": 2.99, "In26–O93": 3.54, "In32–O135": 2.67, "In37–O100": 2.96, "In39–O72": 3.2, "Al165–O222": 2.69}}, {"eV_higher": 0.72, "net_spin_moment_mu_B": 0, "new_bonds_angstrom": {"Ga5–O118": 1.98, "In37–O218": 2.34, "In39–O117": 2.21, "Zn46–O77": 2.27, "Zn48–C271": 2.11, "O135–C271": 1.3, "Al170–O222": 2.16}, "broken_bonds_angstrom": {"Ga5–O135": 2.69, "Ga9–O92": 2.48, "In22–O65": 3.09, "In32–O135": 2.92, "In34–O121": 3.26, "In37–O100": 3.05, "In39–O72": 3.21, "Zn46–O136": 2.63, "Zn48–O121": 2.73, "Al165–O222": 2.51}}, {"eV_higher": 0.78, "net_spin_moment_mu_B": 0, "new_bonds_angstrom": {"In21–O72": 2.25, "In34–C271": 2.27, "In37–O218": 2.36, "In39–O117": 2.2, "O135–C271": 1.39}, "broken_bonds_angstrom": {"Ga5–O135": 2.53, "In22–O65": 3.25, "In25–O117": 2.51, "In32–O135": 2.54, "In34–O121": 2.93, "In34–O256": 2.61, "In35–O256": 2.58, "In37–O100": 2.87, "In39–O72": 3.2, "Zn48–O121": 2.87}}, {"net_spin_moment_mu_B": 0, "new_bonds_angstrom": {"In21–O72": 2.21, "In34–O110": 2.4, "In37–O218": 2.28, "In39–O117": 2.19, "O135–C271": 1.35}, "broken_bonds_angstrom": {"Ga5–O135": 2.77, "In22–O65": 3.35, "In32–O256": 2.99, "In34–O121": 3.96, "In37–O100": 3.08, "In39–O72": 3.2, "Zn42–O256": 2.83}}, {"eV_higher": 1.0, "net_spin_moment_mu_B": 0, "new_bonds_angstrom": {"In24–O110": 2.41, "In24–O231": 2.32, "In33–O242": 2.48, "In34–C271": 2.54, "Zn46–O77": 1.97, "Zn46–O128": 1.97, "Zn46–O131": 2.06, "O73–Al181": 1.88, "O82–Al176": 2.11, "O114–C271": 1.32, "O135–C271": 1.31, "Al187–O249": 1.94}, "broken_bonds_angstrom": {"Ga5–O135": 2.6, "Ga17–O131": 3.19, "In22–O77": 2.59, "In24–O248": 3.47, "In30–O242": 3.13, "Zn46–O65": 3.14, "Zn46–O114": 3.58, "Zn46–O136": 3.42, "O82–Al149": 2.65, "O97–Al187": 2.52}}, {"eV_higher": 2.03, "net_spin_moment_mu_B": 0, "new_bonds_angstrom": {"In39–O117": 2.31, "O73–Al181": 1.94, "O86–Al185": 2.26, "O135–C271": 1.14, "Al181–C271": 2.14, "Al187–O249": 2.18}, "broken_bonds_angstrom": {"Ga5–O135": 3.7, "In32–O135": 3.92, "In39–O72": 3.12, "O135–Al181": 3.15}}]}}, {"charge": "+1", "in_HSE06": {"net_spin_moment_mu_B": 1, "atoms": [{"atom": "C271", "bonds_angstrom": {"O121": 1.264, "O93": 1.275, "Ga5": 1.993}, "bond_angles_degrees": [116.9, 117.8, 125.0], "iao_charge": 0.33}, {"atom": "Zn58", "bonds_angstrom": {"O227": 1.928, "O243": 1.955, "O238": 2.077, "In34": 2.738}, "bond_angles_degrees": [84.9, 92.2, 95.8, 96.4, 123.1, 167.0], "iao_charge": 1.36, "iao_charge_in_the_clean_stack": 1.53}, {"atom": "Ga5", "bonds_angstrom": {"O257": 1.831, "O89": 1.904, "C271": 1.993, "O135": 1.993, "O96": 2.237}, "iao_charge": 0.94, "iao_charge_in_the_clean_stack": 1.09}, {"atom": "O121", "bonds_angstrom": {"C271": 1.264, "Zn48": 1.993, "In34": 2.408}, "bond_angles_degrees": [91.0, 111.9, 137.0], "iao_charge": -0.58, "iao_charge_in_the_clean_stack": -1.01}, {"atom": "Ga9", "bonds_angstrom": {"O128": 1.82, "O92": 1.906, "O97": 1.912, "O93": 1.979}, "bond_angles_degrees": [88.2, 88.3, 101.2, 103.0, 113.9, 161.1], "iao_charge": 1.11, "iao_charge_in_the_clean_stack": 1.07}, {"atom": "O89", "bonds_angstrom": {"Al160": 1.789, "Ga5": 1.904, "Al143": 2.002}, "bond_angles_degrees": [100.0, 109.3, 142.2], "iao_charge": -0.83, "iao_charge_in_the_clean_stack": -0.79}, {"atom": "In26", "bonds_angstrom": {"O80": 2.047, "O69": 2.098, "O198": 2.101, "O76": 2.201, "O214": 2.347}, "iao_charge": 1.24, "iao_charge_in_the_clean_stack": 1.21}, {"atom": "O93", "bonds_angstrom": {"C271": 1.275, "Ga9": 1.979}, "bond_angles_degrees": [118.8], "iao_charge": -0.48, "iao_charge_in_the_clean_stack": -0.95}], "new_bonds_angstrom": {"Ga5–C271": 1.99, "In33–O242": 2.49, "Zn48–O67": 1.98, "O73–Al151": 1.95, "O82–Al176": 2.13, "O86–Al185": 2.16, "O93–C271": 1.27, "O121–C271": 1.26, "O139–Al141": 2.01, "Al187–O249": 1.87}, "broken_bonds_angstrom": {"Ga5–O121": 2.91, "Ga9–O89": 2.53, "In26–O93": 3.11, "In30–O242": 2.82, "Zn48–O93": 2.8, "Zn58–O121": 3.41, "O82–Al149": 2.62, "O97–Al187": 2.6, "Al141–O219": 2.4, "Al151–O233": 2.43}, "largest_move_of_a_host_atom_angstrom": {"beyond": 0.51}, "hirshfeld_spins": {"Zn58": 0.28, "In34": 0.2, "O243": 0.06, "O256": 0.06}, "hyperfine_couplings_MHz": [{"atom": "In34", "isotope": "In-115", "isotropic": 2367.7, "principal_values": [2309.1, 2312.8, 2481.1]}, {"atom": "Zn58", "isotope": "Zn-67", "isotropic": 428.0, "principal_values": [416.0, 417.7, 450.4]}, {"atom": "O256", "isotope": "O-17", "isotropic": -76.1, "principal_values": [-93.7, -67.4, -67.1]}, {"atom": "O195", "isotope": "O-17", "isotropic": -72.0, "principal_values": [-86.2, -65.0, -64.9]}], "localised_orbitals": [{"spin": "up", "filling": 1.0, "share_on_the_near_atoms": 0.59, "largest_shares": {"Zn58": 0.28, "In34": 0.15, "O243": 0.07, "O256": 0.07}}], "included_correction_for_periodic_images_eV": 0.07, "near_atoms_angstrom": {"C271": [-0.1, -0.09, 0.15], "O93": [0.97, -0.61], "O121": [0.01, 0.76, 1.08], "Ga5": [-1.8, -0.54, -0.79], "O135": [-1.94, 1.36, -1.38], "Zn48": [1.59, 0.4, 2.24], "Ga9": [0.87, -2.4, -1.15], "O89": [-1.06, -1.31, -2.37], "O96": [-2.67, -0.35], "O194": [0.22, 1.24, -2.92], "Al181": [2.44, -2.05], "O76": [2.63, 1.69, 1.15], "In34": [-1.28, 1.45, 3.0], "O128": [1.85, -3.05, 0.24], "O257": [-3.56, -0.45], "Al160": [-0.04, -3.61], "Zn58": [-2.26, -1.11, 2.83], "O214": [2.9, 1.74], "In26": [3.9, 0.39, -0.09], "O97": [-2.1, -2.75], "Al143": [-1.64, -3.21, -2.13], "O92": [0.17, -3.97, -1.96], "O243": [-0.98, -1.76, 4.16], "O238": [-2.61, -3.12, 2.45], "O198": [4.51, -1.36], "O69": [4.61, -0.71], "O227": [-4.08, -0.65, 3.26], "O80": [5.14, 2.01, -0.32]}}, "change of HSE06's formation energy in a cell of twice the area, eV": -0.12, "higher_forms_without_the_electronic_search": {"r²SCAN": [{"eV_higher": 1.09, "net_spin_moment_mu_B": 1, "new_bonds_angstrom": {"In34–C271": 2.5, "In39–O117": 2.34, "O73–Al181": 2.09, "O135–C271": 1.23}, "broken_bonds_angstrom": {"Ga5–O135": 2.87, "In32–O135": 2.73, "In39–O72": 3.11}}, {"eV_higher": 1.13, "net_spin_moment_mu_B": 1, "new_bonds_angstrom": {"Ga5–C271": 2.35, "In24–O110": 2.47, "In34–O135": 2.4, "O73–Al181": 2.06, "O135–C271": 1.19, "Al181–C271": 2.09}, "broken_bonds_angstrom": {"Ga5–O135": 3.13, "In24–O248": 3.22, "In32–O135": 3.8, "O135–Al181": 2.87}}]}}, {"charge": "0", "formation_energy_eV": {"HSE06": 3.08, "HISS": 3.14, "r²SCAN": 3.26}, "in_HSE06": {"net_spin_moment_mu_B": 0, "atoms": [{"atom": "C271", "bonds_angstrom": {"O121": 1.256, "O93": 1.28, "Ga5": 2.001}, "bond_angles_degrees": [118.1, 118.5, 123.1], "iao_charge": 0.33}, {"atom": "Ga5", "bonds_angstrom": {"O257": 1.829, "O89": 1.91, "C271": 2.001, "O96": 2.281}, "iao_charge": 0.93, "iao_charge_in_the_clean_stack": 1.09}, {"atom": "O121", "bonds_angstrom": {"C271": 1.256, "Zn48": 2.031}, "bond_angles_degrees": [108.5], "iao_charge": -0.58, "iao_charge_in_the_clean_stack": -1.01}, {"atom": "Ga9", "bonds_angstrom": {"O128": 1.816, "O92": 1.901, "O97": 1.941, "O93": 1.95, "O96": 2.256}, "iao_charge": 1.11, "iao_charge_in_the_clean_stack": 1.07}, {"atom": "O89", "bonds_angstrom": {"Al160": 1.779, "Ga5": 1.91, "Al143": 1.977}, "bond_angles_degrees": [101.6, 108.3, 144.3], "iao_charge": -0.84, "iao_charge_in_the_clean_stack": -0.79}, {"atom": "In26", "bonds_angstrom": {"O80": 2.045, "O198": 2.101, "O69": 2.103, "O76": 2.188, "O214": 2.373}, "iao_charge": 1.23, "iao_charge_in_the_clean_stack": 1.21}, {"atom": "O93", "bonds_angstrom": {"C271": 1.28, "Ga9": 1.95}, "bond_angles_degrees": [120.4], "iao_charge": -0.49, "iao_charge_in_the_clean_stack": -0.95}, {"atom": "In34", "bonds_angstrom": {"O231": 2.079, "O67": 2.17, "O195": 2.205, "O256": 2.357, "Zn58": 2.543}, "iao_charge": 0.56, "iao_charge_in_the_clean_stack": 1.12}], "new_bonds_angstrom": {"Ga9–O96": 2.26, "Zn48–O67": 1.96, "O73–Al151": 1.93, "O82–Al176": 2.13, "O86–Al185": 2.14, "O93–C271": 1.28, "O121–C271": 1.26}, "broken_bonds_angstrom": {"Ga5–O121": 2.89, "Ga9–O89": 2.63, "In26–O93": 3.05, "In34–O121": 2.64, "Zn48–O93": 2.84, "Zn58–O121": 3.63, "O82–Al149": 2.6, "O97–Al187": 2.53, "Al141–O219": 2.39, "Al151–O233": 2.43}, "largest_move_of_a_host_atom_angstrom": {"within 5 Å": 1.79, "beyond": 0.49}, "localised_orbitals": [{"eV": 2.16, "spin": "both", "filling": 1.0, "largest_shares": {"Zn58": 0.25, "In34": 0.18, "O256": 0.07, "O243": 0.07}}], "included_correction_for_periodic_images_eV": -0.01, "near_atoms_angstrom": {"C271": [0.0, 0.0, 0.0], "O121": [0.16, 0.97, 0.79], "O93": [1.04, -0.63, -0.39], "Ga5": [-1.77, -0.48, -0.8], "Zn48": [1.54, 0.45, 2.18], "Ga9": [0.88, -2.44, -1.12], "O135": [-1.99, 1.39, -1.46], "O96": [-1.23, -2.65, -0.35], "O89": [-1.12, -1.3, -2.4], "O194": [0.2, 1.25, -2.93], "Al181": [2.47, -2.06], "O76": [2.68, 1.71, 1.18], "In34": [1.35, 2.95], "O257": [-3.53, -0.42, -0.31], "O128": [1.86, -3.08, 0.27], "Zn58": [-2.13, -1.04, 2.76], "Al160": [-0.03, -3.62], "O214": [2.88, 1.75], "O256": [-3.02, 1.95, 1.47], "In26": [3.9, 0.39, -0.07], "O97": [1.88, -2.14, -2.76], "O67": [0.67, 1.06, 3.83], "Al143": [-1.65, -3.19, -2.12], "O92": [0.16, -3.98, -1.97], "O231": [-1.21, 2.92], "O198": [4.56, -1.36, 0.88], "O69": [4.59, -0.71], "O80": [5.11, 2.02, -0.34], "O195": [-2.19, 1.04, 4.94]}}, "change of HSE06's formation energy in a cell of twice the area, eV": -0.02, "higher_forms_without_the_electronic_search": {"HSE06": [{"eV_higher": 0.27, "net_spin_moment_mu_B": 0, "new_bonds_angstrom": {"Ga5–Zn58": 2.38, "Ga5–C271": 2.02, "O121–C271": 1.25, "O135–C271": 1.3}, "broken_bonds_angstrom": {"Ga5–O89": 3.0, "Ga5–O121": 2.9, "Ga5–O135": 2.88, "Zn58–O121": 3.91}}], "r²SCAN": [{"eV_higher": 0.12, "net_spin_moment_mu_B": 0, "new_bonds_angstrom": {"Ga5–Zn58": 2.37, "Ga5–C271": 2.02, "O121–C271": 1.25, "O135–C271": 1.31}, "broken_bonds_angstrom": {"Ga5–O89": 2.99, "Ga5–O121": 2.91, "Ga5–O135": 2.87, "Zn58–O121": 3.89}}, {"eV_higher": 0.9, "net_spin_moment_mu_B": 0, "new_bonds_angstrom": {"In28–C271": 2.4, "O73–Al181": 2.13, "O86–Al185": 2.16}, "broken_bonds_angstrom": {"Ga5–O89": 3.09, "Ga5–O135": 3.13, "In28–O94": 2.77, "Zn58–O121": 3.34}}, {"eV_higher": 0.93, "net_spin_moment_mu_B": 0, "new_bonds_angstrom": {"Ga5–C271": 2.09, "In24–O110": 2.43, "In34–O135": 2.31, "O135–C271": 1.26}, "broken_bonds_angstrom": {"Ga5–O135": 2.89, "In24–O248": 3.32, "In32–O135": 3.83, "O135–Al181": 2.72}}, {"eV_higher": 1.13, "net_spin_moment_mu_B": 0, "new_bonds_angstrom": {"In24–O110": 2.38, "In24–O231": 2.42, "In28–C271": 2.36}, "broken_bonds_angstrom": {"Ga5–O135": 2.94, "In24–O248": 3.49, "In32–O135": 2.75}}]}}, {"charge": "−1", "formation_energy_eV": {"HSE06": 7.59, "HISS": 8.3, "r²SCAN": 6.58}, "in_HSE06": {"net_spin_moment_mu_B": 1, "atoms": [{"atom": "C271", "bonds_angstrom": {"O135": 1.355, "Al181": 1.943, "Ga5": 2.033}, "bond_angles_degrees": [106.7, 113.6, 132.9], "iao_charge": -0.38}, {"atom": "Ga5", "bonds_angstrom": {"O257": 1.887, "O121": 1.932, "C271": 2.033, "O96": 2.035}, "bond_angles_degrees": [90.6, 91.0, 98.5, 100.4, 108.5, 159.4], "iao_charge": 0.9, "iao_charge_in_the_clean_stack": 1.09}, {"atom": "O89", "bonds_angstrom": {"Al160": 1.783, "Ga9": 1.968, "Al143": 2.001}, "bond_angles_degrees": [94.2, 127.2, 130.8], "iao_charge": -0.82, "iao_charge_in_the_clean_stack": -0.79}, {"atom": "O135", "bonds_angstrom": {"C271": 1.355, "In34": 2.182}, "bond_angles_degrees": [113.3], "iao_charge": -0.56}, {"atom": "In24", "bonds_angstrom": {"O195": 2.035, "O263": 2.105, "O91": 2.125, "O132": 2.194, "O110": 2.413}, "iao_charge": 1.16, "iao_charge_in_the_clean_stack": 1.16}, {"atom": "O248", "bonds_angstrom": {"Ga1": 1.826, "Zn41": 1.899, "Zn54": 1.943}, "bond_angles_degrees": [96.4, 109.7, 136.3], "iao_charge": -1.11}, {"atom": "In32", "bonds_angstrom": {"O256": 2.125, "O257": 2.131, "O209": 2.164, "O80": 2.177, "O109": 2.405}, "iao_charge": 1.17, "iao_charge_in_the_clean_stack": 1.24}, {"atom": "Al181", "bonds_angstrom": {"O208": 1.77, "O114": 1.773, "O194": 1.794, "C271": 1.943}, "bond_angles_degrees": [100.8, 102.2, 106.1, 106.6, 116.3, 123.6], "iao_charge": 1.17, "iao_charge_in_the_clean_stack": 1.31}], "new_bonds_angstrom": {"Ga5–C271": 2.03, "In24–O110": 2.41, "In34–O135": 2.18, "O135–C271": 1.35, "Al181–C271": 1.94}, "broken_bonds_angstrom": {"Ga5–O89": 2.32, "Ga5–O135": 2.86, "In24–O248": 3.52, "In32–O135": 3.53, "O135–Al181": 2.67}, "largest_move_of_a_host_atom_angstrom": {"within 5 Å": 1.92, "beyond": 0.9}, "hirshfeld_spins": {"C271": 0.41, "O135": 0.17, "In32": 0.13}, "hyperfine_couplings_MHz": [{"atom": "In32", "isotope": "In-115", "isotropic": 1104.6, "principal_values": [1059.2, 1061.7, 1192.9]}, {"atom": "C271", "isotope": "C-13", "isotropic": 29.7, "principal_values": [-18.1, -14.8, 121.9]}, {"atom": "Ga5", "isotope": "Ga-69", "isotropic": -85.1, "principal_values": [-92.6, -88.7, -74.1]}, {"atom": "O135", "isotope": "O-17", "isotropic": -20.6, "principal_values": [-79.9, 8.1, 9.9]}], "localised_orbitals": [{"eV": 1.9, "spin": "up", "filling": 1.0, "share_on_the_near_atoms": 0.95, "largest_shares": {"C271": 0.33, "O135": 0.25, "Ga5": 0.1, "Al181": 0.08}}, {"eV": 2.11, "spin": "down", "filling": 1.0, "share_on_the_near_atoms": 0.96, "largest_shares": {"C271": 0.32, "O135": 0.25, "Ga5": 0.11, "Al181": 0.08}}, {"eV": 2.54, "spin": "up", "filling": 1.0, "share_on_the_near_atoms": 0.91, "largest_shares": {"C271": 0.42, "O135": 0.19, "In32": 0.1}}, {"eV": 4.66, "spin": "down", "filling": 0.0, "share_on_the_near_atoms": 0.57, "largest_shares": {"C271": 0.22, "In32": 0.11, "O135": 0.08, "O256": 0.03}}], "included_correction_for_periodic_images_eV": 0.05, "near_atoms_angstrom": {"Ga5": [-1.64, -0.58, -0.15], "O93": [1.66, -0.54, -0.32], "C271": [-1.12, -0.4], "Zn48": [1.12, -0.02, 1.53], "O135": [-0.35, 1.86, 0.61], "O121": [-0.97, -0.55, 1.66], "O89": [-0.58, -1.4, -2.05], "Ga9": [1.0, -2.11, -1.11], "O96": [-1.5, -2.61, -0.21], "O76": [2.47, 1.63, 1.12], "In34": [-1.19, 1.48, 2.59], "Al181": [-0.73, 2.45, -1.97], "O194": [1.34, -2.95], "Al160": [-0.72, -0.1, -3.26], "O257": [-3.52, -0.43, -0.1], "O128": [1.76, -3.18, 0.21], "Zn58": [-2.36, -1.18, 2.8], "O256": [-3.1, 1.87, 1.7], "O114": [0.33, -1.41], "Al143": [-1.57, -3.14, -2.02], "In32": [-3.76, 1.68, -0.31], "O208": [-1.96, 3.37, -2.85], "O195": [-2.11, 0.9, 4.53], "O80": [5.07, 1.85, -0.28], "O209": [-4.51, 2.28, -2.25], "O109": [-4.02, 4.01, 0.22], "O91": [-4.24, 3.0, 3.88], "In24": [-2.64, 2.73, 5.26], "Zn54": [3.85, 0.68, 5.35], "O110": [-0.45, 2.96, 6.24], "O263": [-3.01, 4.71, 5.88], "O248": [5.15, 1.75, 6.32], "O132": [-3.05, 2.48, 7.4], "Ga1": [4.49, 3.44, 6.58], "Zn41": [-4.93, 1.63, 7.97]}}, "change of HSE06's formation energy in a cell of twice the area, eV": -0.01, "higher_forms_without_the_electronic_search": {"HSE06": [{"eV_higher": 0.18, "net_spin_moment_mu_B": 1, "new_bonds_angstrom": {"In24–O110": 2.41, "In24–O231": 2.36, "In28–C271": 2.2, "In34–C271": 2.19, "O82–Al176": 2.15, "O135–C271": 1.41}, "broken_bonds_angstrom": {"Ga5–O135": 2.53, "In24–O248": 3.56, "In28–O94": 3.1, "In32–O135": 2.56, "O82–Al149": 2.54}}], "r²SCAN": [{"eV_higher": 0.2, "net_spin_moment_mu_B": 1, "new_bonds_angstrom": {"In24–O110": 2.4, "In24–O231": 2.38, "In28–C271": 2.24, "In34–C271": 2.21, "O135–C271": 1.43}, "broken_bonds_angstrom": {"Ga5–O135": 2.48, "In24–O248": 3.49, "In28–O94": 2.94, "In32–O135": 2.58}}, {"eV_higher": 0.47, "net_spin_moment_mu_B": 1, "new_bonds_angstrom": {"Ga1–O265": 2.29, "Ga9–O252": 2.04, "In24–O110": 2.37, "In24–O231": 2.31, "In27–O120": 2.49, "In28–O93": 2.17, "In28–C271": 2.17, "In34–C271": 2.23, "In37–O72": 2.5, "In37–O218": 2.33, "In39–O117": 2.18, "Zn43–O85": 2.17, "Zn44–O104": 2.13, "Zn46–O77": 1.94, "Zn46–C271": 2.16, "Zn48–O128": 2.07, "O73–Al181": 2.05, "O114–Al187": 1.79, "O135–C271": 1.39, "Al170–O222": 1.99, "Al187–O249": 1.85}, "broken_bonds_angstrom": {"Ga5–O135": 3.01, "Ga9–O93": 2.6, "In22–O65": 2.96, "In24–O248": 3.51, "In26–O214": 2.9, "In27–O198": 2.72, "In28–O77": 3.33, "In28–O94": 4.28, "In28–O114": 2.85, "In37–O100": 3.22, "In39–O72": 3.36, "Zn43–O104": 2.65, "Zn46–O92": 3.46, "Zn46–O136": 3.56, "Zn48–O76": 2.64, "O97–Al187": 4.02, "Al165–O222": 3.13, "Al187–O251": 3.49}}]}}, {"charge": "−2", "formation_energy_eV": {"HSE06": 11.02, "HISS": 12.07, "r²SCAN": 9.27}, "in_HSE06": {"net_spin_moment_mu_B": 0, "atoms": [{"atom": "C271", "bonds_angstrom": {"O135": 1.488, "Zn46": 2.05, "Al181": 2.11, "In28": 2.147, "In34": 2.188}, "iao_charge": -0.79}, {"atom": "Ga5", "bonds_angstrom": {"O257": 1.835, "O89": 1.881, "O121": 1.883, "O96": 1.963}, "bond_angles_degrees": [82.6, 98.2, 101.7, 108.8, 118.3, 131.6], "iao_charge": 1.07, "iao_charge_in_the_clean_stack": 1.09}, {"atom": "O135", "bonds_angstrom": {"C271": 1.488, "Al181": 1.875, "In32": 2.287}, "bond_angles_degrees": [76.8, 118.0, 123.7], "iao_charge": -0.6}, {"atom": "In24", "bonds_angstrom": {"O195": 2.009, "O263": 2.104, "O91": 2.187, "O132": 2.274, "O231": 2.298, "O110": 2.394}, "iao_charge": 1.15, "iao_charge_in_the_clean_stack": 1.16}, {"atom": "O248", "bonds_angstrom": {"Ga1": 1.82, "Zn41": 1.886, "Zn54": 1.93}, "bond_angles_degrees": [97.4, 111.3, 136.7], "iao_charge": -1.11}, {"atom": "In28", "bonds_angstrom": {"O76": 2.088, "O214": 2.097, "C271": 2.147, "O93": 2.167}, "bond_angles_degrees": [74.2, 85.5, 100.4, 114.2, 119.8, 141.1], "iao_charge": 1.0, "iao_charge_in_the_clean_stack": 1.26}, {"atom": "O77", "bonds_angstrom": {"Ga15": 1.818, "Zn46": 1.986, "In22": 2.113}, "bond_angles_degrees": [94.4, 110.1, 147.2], "iao_charge": -0.97, "iao_charge_in_the_clean_stack": -0.84}, {"atom": "O94", "bonds_angstrom": {"Al148": 1.755, "Al155": 1.801, "Zn49": 1.909}, "bond_angles_degrees": [95.0, 115.2, 149.8], "iao_charge": -1.04, "iao_charge_in_the_clean_stack": -0.94}], "new_bonds_angstrom": {"In24–O110": 2.39, "In28–O93": 2.17, "In28–C271": 2.15, "In34–C271": 2.19, "Zn42–O195": 2.17, "Zn46–O77": 1.99, "Zn46–C271": 2.05, "Zn48–O128": 2.1, "O114–Al187": 1.77, "O135–C271": 1.49, "Al146–O213": 2.24, "Al181–C271": 2.11, "Al187–O249": 1.88}, "broken_bonds_angstrom": {"Ga5–O135": 2.43, "In24–O248": 3.61, "In28–O77": 3.36, "In28–O94": 4.15, "In28–O114": 3.12, "In34–O195": 2.98, "Zn41–O90": 2.38, "Zn46–O92": 3.57, "Zn46–O136": 3.19, "O89–Al143": 2.53, "O97–Al187": 3.61, "Al165–O222": 2.91, "Al187–O251": 3.24}, "largest_move_of_a_host_atom_angstrom": {"within 5 Å": 1.68, "beyond": 0.97}, "localised_orbitals": [{"eV": 1.14, "spin": "both", "filling": 1.0, "share_on_the_near_atoms": 0.85, "largest_shares": {"C271": 0.33, "O135": 0.14, "In28": 0.09, "In34": 0.07}}, {"eV": 1.66, "spin": "both", "filling": 1.0, "share_on_the_near_atoms": 0.91, "largest_shares": {"C271": 0.38, "O135": 0.16, "Zn46": 0.11, "O114": 0.06}}], "included_correction_for_periodic_images_eV": 0.22, "near_atoms_angstrom": {"O121": [-0.81, -0.54, 1.33], "Ga5": [-1.62, -0.34], "Zn48": [1.35, -0.81, 1.3], "O93": [1.91, -0.42, -0.64], "O89": [-1.14, -1.83], "In28": [1.45, 1.68, -0.32], "O135": [-1.5, 1.54, -0.73], "C271": [-0.55, 2.28, 0.15], "Ga9": [1.1, -2.19, -1.4], "In34": [-0.9, 1.65, 2.21], "O76": [2.58, 1.09, 1.33], "O128": [1.57, -2.69, 0.39], "O194": [0.4, 1.45], "O96": [-1.63, -2.82, -0.28], "Al160": [-0.6, -0.03, -3.25], "Al181": [-0.62, 2.69, -1.92], "O257": [-3.41, -0.47, -0.2], "Zn58": [-2.21, -1.12, 2.61], "O214": [2.98, 2.05, -1.71], "In32": [-3.73, 1.67, -0.26], "Zn46": [4.32, 0.15], "O77": [1.15, 4.54, 1.41], "O231": [3.47, 3.37], "O195": [-2.42, 0.84, 4.65], "Al148": [4.81, 2.63, -2.03], "In22": [-0.07, 5.03, 3.06], "Ga15": [2.84, 5.18, 1.67], "Zn49": [5.05, 3.76, 0.41], "O94": [4.55, 4.23], "In24": [-2.57, 2.75, 5.24], "O91": [-4.25, 3.0, 3.87], "Al155": [4.02, -5.06, -1.59], "Zn54": [3.88, 0.68, 5.4], "O110": [-0.44, 2.97, 6.33], "O263": [-2.96, 4.71, 5.9], "O248": [5.15, 1.77, 6.37], "O132": [-3.04, 2.5, 7.46], "Ga1": [4.5, 3.44, 6.65], "Zn41": [-4.85, 1.62, 7.96]}}, "higher_forms_without_the_electronic_search": {"r²SCAN": [{"eV_higher": 0.08, "net_spin_moment_mu_B": 0, "new_bonds_angstrom": {"In24–O110": 2.4, "In24–O231": 2.31, "In28–O93": 2.2, "In28–C271": 2.16, "In34–C271": 2.22, "Zn42–O195": 2.18, "Zn46–C271": 2.05, "Zn48–O128": 2.11, "O114–Al187": 1.77, "O135–C271": 1.51, "Al181–C271": 2.11}, "broken_bonds_angstrom": {"Ga5–O135": 2.36, "In24–O248": 3.52, "In28–O77": 3.26, "In28–O94": 4.14, "In28–O114": 3.08, "In34–O195": 2.88, "Zn46–O92": 3.57, "Zn46–O136": 3.16, "O97–Al187": 3.62, "Al165–O222": 2.93, "Al187–O251": 3.25}}, {"eV_higher": 0.45, "net_spin_moment_mu_B": 0, "new_bonds_angstrom": {"In24–O110": 2.38, "In24–O231": 2.31, "In28–C271": 2.29, "In34–C271": 2.17, "Zn42–O195": 2.18, "Zn46–C271": 2.13, "Zn60–O126": 2.17, "O82–Al176": 2.16, "O135–C271": 1.55, "Al181–C271": 2.08, "Al187–O249": 1.92}, "broken_bonds_angstrom": {"In24–O248": 3.56, "In28–O94": 3.26, "In34–O195": 2.99, "Zn46–O92": 3.45, "Zn60–O129": 2.59, "O82–Al149": 2.58, "O97–Al187": 2.78, "Al165–O222": 2.75}}]}}], "charges_tried_and_not_held": {"r²SCAN": {"−3": "an electron lay in the stack's own empty states, wholly or in part", "−4": "an electron lay in the stack's own empty states, wholly or in part"}}, "agreement_of_the_functionals": {"formation_energies_of_one_sign": "4 of 5"}, "run_times": ["r²SCAN relaxation in our DFT code (270 atoms): 71 s on 16 vCPUs (AMD EPYC).", "search of the defect's forms with the learned potential PET-MAD, 2 runs (271 atoms): 571 to 629 s each on 16 vCPUs (AMD EPYC).", "r²SCAN single point with a search for lower states in our DFT code (270 atoms): 135 s on 16 vCPUs (AMD EPYC).", "r²SCAN rough single points on the proposed forms in our DFT code, 6 runs (271 atoms): 151 to 176 s each on 16 vCPUs (AMD EPYC 9755, Intel Xeon 6975P-C).", "r²SCAN relaxation in our DFT code, 46 runs (270 to 271 atoms): 13 to 46 s each on one H100.", "relaxations with a learned potential, and not DFT, 10 runs (271 atoms): 10 to 26 s each on one shared H100.", "r²SCAN single point with a search for lower states in our DFT code, 10 runs (271 atoms): 13 to 20 s each on one H100.", "HSE06 relaxation in our DFT code (270 atoms): 19 s on one H200.", "HSE06 single point with a search for lower states in our DFT code (270 atoms): 35 s on one H200.", "HSE06 relaxation in our DFT code, 13 runs (271 to 541 atoms): 18 to 119 s each on one H100.", "HSE06 single point with a search for lower states in our DFT code, 9 runs (271 atoms): 37 to 102 s each on one H100.", "HISS single point with a search for lower states in our DFT code, 6 runs (270 to 271 atoms): 55 to 80 s each on one H100.", "TASK single point with a search for lower states in our DFT code, 5 runs (271 atoms): 12 to 17 s each on one H100.", "TASK single point with a search for lower states in our DFT code (270 atoms): 129 s on 16 vCPUs (AMD EPYC).", "HSE06 relaxation in our DFT code (540 atoms): 555 s on 60 vCPUs (Intel Xeon)."]}